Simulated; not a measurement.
{"formula": "W2Mo13", "space_group": "P-1", "property": "relaxed structure and formation energy", "method": {"name": "r²SCAN", "program": "dft", "known_error": "On alloys and other crystals with few anions or none in our tests, it missed measured formation enthalpies by 0.05 eV per atom and volumes by 1.5% on average. Its competing phases and elements may have used any of our builds. Put on one zero, their energies agreed within 0.13 meV per atom in nine of ten, but about one magnetic run in fifty ended in another state."}, "notes": ["A learned potential took the relaxation's first steps, and DFT finished it. No distortion of lower symmetry was looked for, except any that an order of spins or orbitals brings, so the crystal may be unstable against one.", "The values with spin–orbit coupling rest on a further run, with no atom moved. All the others leave it out.", "The hull is built from a list of measured and predicted phases of these elements, in the same method. Most of those were relaxed by a learned potential and then loosely by DFT, which in a few left the potential's cell as it was.", "In our tests the cohesive energies of 22 transition metals missed by 0.4 eV per atom on average, and a compound carries its elements' errors in proportion.", "The states at the Fermi level are averaged over about 0.1 eV.", "A label such as Mo1 counts that element's sites, in the structure's order.", "The formation energy is relative to bcc W and bcc Mo.", "Our list of phases has no other structure of this formula, so none was compared."], "values": {"formation_energy_eV_per_atom": 0.002, "energy_above_hull_meV_per_atom": 4, "cohesive_energy_eV_per_atom": 5.94, "band_gap_eV": 0.0, "states_at_fermi_level_per_eV_per_atom": 0.52, "unenhanced_sommerfeld_coefficient_mJ_per_K2_per_mol_of_atoms": 1.24, "density_g_per_cm3": 11.4, "volume_Å3_per_atom": 15.68, "magnetic_order": "none", "formation_energy_with_spin_orbit_eV_per_atom": 0.005, "band_gap_with_spin_orbit_eV": 0.0, "states_at_fermi_level_with_spin_orbit_per_eV_per_atom": 0.52, "dimensions_of_bonding": 3, "is_polar": false, "nearest_neighbours_Å": {"Mo–Mo": 2.72, "W–Mo": 2.73}, "neighbours": {"W": "13 Mo (8 at 2.73 and 5 at 3.15 Å) and 1 W at 3.15 Å", "Mo1": "12 Mo (8 at 2.72 to 2.73 and 4 at 3.15 to 3.16 Å) and 2 W at 3.15 Å", "Mo2 and Mo3": "12 Mo (6 at 2.73 to 2.74 and 6 at 3.15 to 3.16 Å) and 2 W at 2.73 Å", "Mo4": "13 Mo (8 at 2.73 to 2.74 and 5 at 3.15 to 3.16 Å) and 1 W at 3.15 Å", "Mo5": "11 Mo (6 at 2.73, 3 at 3.15 and 2 at 3.16 Å) and 3 W (2 at 2.73 and 1 at 3.15 Å)", "Mo6": "11 Mo (7 at 2.73, 1 at 3.15 and 3 at 3.16 Å) and 3 W (1 at 2.73 and 2 at 3.15 Å)", "Mo7": "13 Mo (7 at 2.72 to 2.74 and 6 at 3.15 to 3.16 Å) and 1 W at 2.73 Å"}, "lowest_mixture_of_other_formulas": [{"formula": "Mo", "share_of_atoms": 0.733}, {"formula": "WMo", "space_group": "Pm-3m", "share_of_atoms": 0.267, "formation_energy_eV_per_atom": -0.008, "structure_is_from": "OQMD"}], "energy_above_that_mixture_meV_per_atom": 4}, "structure": {"cell": {"a": 5.227, "b": 7.056, "c": 7.048, "alpha": 66.42, "beta": 82.25, "gamma": 82.32}, "sites": [["W", "2i", 0.1332, 0.4666, 0.8004], ["Mo", "1a", 0, 0, 0], ["Mo", "2i", 0.067, 0.7336, 0.3999], ["Mo", "2i", 0.1992, 0.1996, 0.2005], ["Mo", "2i", 0.2672, 0.9329, 0.6], ["Mo", "2i", 0.3339, 0.6667, 1.0003], ["Mo", "2i", 0.3993, 0.4, 0.4003], ["Mo", "2i", 0.4658, 0.1331, 0.8002]], "relaxed_in": "r²SCAN", "before_relaxation": {"source": "a guess, made by putting other elements into another crystal's structure, and relaxing or resizing it with learned potentials", "space_group": "P-1", "cell": {"a": 5.246, "b": 7.075, "c": 7.077, "alpha": 66.42, "beta": 82.23, "gamma": 82.25}, "sites": [["W", "2i", 0.1327, 0.4663, 0.801], ["Mo", "1a", 0, 0, 0], ["Mo", "2i", 0.0676, 0.7331, 0.3997], ["Mo", "2i", 0.1994, 0.2002, 0.2001], ["Mo", "2i", 0.2662, 0.9325, 0.6006], ["Mo", "2i", 0.3348, 0.6663, 0.9998], ["Mo", "2i", 0.3982, 0.4001, 0.4007], ["Mo", "2i", 0.4668, 0.1333, 0.8001]]}}, "notes_on_the_results": {"notes": ["The relaxed crystal is itself among the listed phases, one built by analogy with a form of V₂Mo₁₃.", "No lower state came from starting with parallel spins."]}, "run_times": {"relaxation_and_ground_state": ["The learned potential PET-MAD, first guess at the structure, which DFT may not use (15 atoms): 15 s on 4 vCPUs (AMD EPYC).", "r²SCAN single point, 5 runs (15 atoms): from 10 s (45 k-points, spin-polarised) to 27 s (420 k-points) on 16 vCPUs (AMD EPYC), summing to 82 s.", "r²SCAN relaxation, 2 runs (15 atoms): 25 s (175 k-points, 5 steps) and 43 s (420 k-points, 4 steps) on 16 vCPUs (AMD EPYC).", "r²SCAN single point with band energies (15 atoms, 200 k-points, bands at 517 k-points): 27 s on 16 vCPUs (AMD EPYC).", "r²SCAN single point with density of states (15 atoms, 96 k-points, 768-point k-mesh for the density of states): 15 s on 16 vCPUs (AMD EPYC).", "r²SCAN+SOC single point with density of states (15 atoms, 96 k-points, 768-point k-mesh for the density of states): 2.0 min on 16 vCPUs (AMD EPYC).", "Together these used 85 vCPU-minutes."]}}